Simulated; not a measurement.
{"formula": "C12H10N2O7S2Zn2", "space_group": "P-1", "property": "effective masses", "method": {"name": "r²SCAN+rVV10 without spin–orbit coupling or phonons, as the bare bands' conductivity masses, averaged over each edge's carriers at 300 K", "program": "The DFT code and BoltzTraP2 26.3.1"}, "notes": ["A carrier's mass is the harmonic mean over directions.", "The distance to the next band is the least at one k-point, among the states within 0.1 eV of the edge.", "A density-of-states mass gives the effective density of states at 300 K, and can lie under the conductivity mass where a band isn't parabolic.", "Values are capped at 50 mₑ. A heavier mass is only rough, and the interpolation's noise can make it far too light.", "Coordinates of k are in the reciprocal axes of the conventional cell.", "The remaining notes are on the crystal's structure and ground state.", "The gap in r²SCAN+rVV10 is typically 20 to 30% too narrow, by our tests."], "caution": "Some of these results are doubtful; see the notes after them.", "structure": {"cell": {"a": 7.886, "b": 9.309, "c": 10.026, "alpha": 82.46, "beta": 82.1, "gamma": 76.29}, "sites": [["N", "2i", 0.1019, 0.0159, 0.2019], ["N", "2i", 0.3464, 0.7691, 0.1546], ["H", "2i", 0.0073, 0.348, 0.9266], ["H", "2i", 0.086, 0.8597, 0.67], ["H", "2i", 0.105, 0.2203, 0.4996], ["H", "2i", 0.157, 0.6447, 0.8389], ["H", "2i", 0.1593, 0.0465, 0.5364], ["H", "2i", 0.2397, 0.2068, 0.766], ["H", "2i", 0.3149, 0.4675, 0.995], ["H", "2i", 0.3611, 0.2695, 0.1883], ["H", "2i", 0.4731, 0.9836, 0.7251], ["H", "2i", 0.4893, 0.564, 0.2221], ["Zn", "2i", 0.1746, 0.8233, 0.3321], ["Zn", "2i", 0.2622, 0.4959, 0.5548], ["C", "2i", 0.0184, 0.8625, 0.7715], ["C", "2i", 0.0318, 0.2548, 0.0038], ["C", "2i", 0.0578, 0.7404, 0.8686], ["C", "2i", 0.1608, 0.1271, 0.9726], ["C", "2i", 0.1908, 0.0097, 0.0766], ["C", "2i", 0.2641, 0.1149, 0.8443], ["C", "2i", 0.3231, 0.8786, 0.0521], ["C", "2i", 0.3922, 0.9914, 0.8218], ["C", "2i", 0.4177, 0.368, 0.9852], ["C", "2i", 0.4247, 0.8701, 0.9248], ["C", "2i", 0.4428, 0.2589, 0.0921], ["C", "2i", 0.4733, 0.649, 0.1369], ["O", "2i", 0.0785, 0.1375, 0.5641], ["O", "2i", 0.0816, 0.4496, 0.6969], ["O", "2i", 0.165, 0.3508, 0.375], ["O", "2i", 0.1747, 0.6037, 0.3865], ["O", "2i", 0.2953, 0.8755, 0.4724], ["O", "2i", 0.3525, 0.6474, 0.6294], ["O", "2i", 0.4497, 0.3188, 0.5748], ["S", "2i", 0.1179, 0.4987, 0.2945], ["S", "2i", 0.4428, 0.763, 0.5435]], "relaxed_in": "r²SCAN+rVV10", "starting_structure": "a measured one from the Crystallography Open Database"}, "values": {"electron_mass_mₑ": 9.4, "electron_masses_by_direction_mₑ": {"at 3° from b": 3.6, "at 3° from the normal to the bc plane": 27, "at 4° from the normal to the ab plane": "over 50"}, "electron_density_of_states_mass_mₑ": 9.3, "effective_density_of_conduction_states_at_300_K_per_cm3": 7.1e+20, "conduction_bottom_at": "zone-boundary point k = (0.5, 0.5, 0)", "distance_to_the_next_conduction_band_eV": 0.12, "hole_mass_mₑ": 16, "hole_masses_by_direction_mₑ": {"at 25° from the normal to the bc plane": 9.3, "at 9° from [11−1]": 14, "at 14° from [011]": "over 50"}, "hole_density_of_states_mass_mₑ": 9.5, "effective_density_of_valence_states_at_300_K_per_cm3": 7.3e+20, "valence_top_at": "zone-boundary point k = (0, 0.5, 0.5)", "distance_to_the_next_valence_band_eV": 0.0}, "ground_state": {"method": "r²SCAN+rVV10", "program": "dft", "energy_above_hull_meV_per_atom": 222, "magnetic_order": "none"}, "notes_on_the_results": {"notes": ["Electrons, whose edge lies at the zone-boundary point k = (0.5, 0.5, 0): 3.62 mₑ at 3° from b, 27.4 at 3° from the normal to the bc plane and 180 at 4° from the normal to the ab plane, with a harmonic mean of 9.43. Their density-of-states mass, with all bands and valleys, is 9.31 mₑ. At the edge's own wavevector, the next band lies 0.34 eV higher. Among the states within 0.1 eV of the edge, that vertical distance falls to about 0.12 eV.", "Holes, whose edge lies at the zone-boundary point k = (0, 0.5, 0.5): 9.28 mₑ at 25° from the normal to the bc plane, 13.9 at 9° from [11−1] and 180 at 14° from [011], with a harmonic mean of 16.2. Their density-of-states mass, with all bands and valleys, is 9.46 mₑ. At the edge's own wavevector, the next band lies 0.16 eV lower. Among the states within 0.1 eV of the edge, that vertical distance falls to zero.", "The remaining notes are on the crystal's structure and ground state.", "Its volume ends 5% smaller than in the measured structure from which it began. The calculation leaves out thermal and zero-point expansion."], "on_the_method": {"known_error": "We have no test on bands as narrow as its electrons' and holes', whose masses depend strongly on the functional, and whose real carriers often hop as small polarons."}}, "run_times": {"this_property": ["r²SCAN+rVV10 single point with band energies, 5 runs (70 atoms, 18 k-points): from 25 s (bands at 42 k-points) to 81 s (bands at 320 k-points) on 16 vCPUs (AMD EPYC), summing to 4.6 min.", "BoltzTraP2, band interpolation and Boltzmann transport (70 atoms, 7 bands, 352 irreducible k-points): 4 s on 4 vCPUs (AMD EPYC).", "Together these used 73 vCPU-minutes."]}}